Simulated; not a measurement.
{"formula": "Cs4NpS4", "space_group": "I-42m", "property": "effective masses", "method": {"name": "r²SCAN+rVV10 without spin–orbit coupling or phonons, as the bare bands' conductivity masses, averaged over each edge's carriers at 300 K", "program": "The DFT code and BoltzTraP2 26.3.1"}, "notes": ["A carrier's mass is the harmonic mean over directions.", "The distance to the next band is the least at one k-point, among the states within 0.1 eV of the edge.", "The masses are averaged over magnetic domains.", "The moments are held in their order, which a real crystal may have lost at 300 K. Another order, even of nearly the same energy, can halve or double a heavy mass.", "Values are capped at 50 mₑ. A heavier mass is only rough, and the interpolation's noise can make it far too light.", "In reality an actinide's 5f bands are much changed by spin–orbit coupling and by correlation, which are left out, so the figures for any edge that is made of them are only a rough guide.", "The remaining notes are on the crystal's structure and ground state.", "A partly filled 5f shell has several states in r²SCAN, and a calculation can end in one that is up to 0.1 eV per atom above the lowest, with another gap and another ranking of the magnetic orders.", "The ground state's moments on neptunium are the spins alone, without the orbital moments that spin–orbit coupling brings. The real moments on neptunium, and their order, may be quite different, or they may vanish.", "r²SCAN puts the filled 5f levels of neptunium too high and the empty ones too low, so the real gap may be much wider than r²SCAN's.", "With spin–orbit coupling a gap in r²SCAN+rVV10 is usually too narrow, so it needn't be nearer the real one than the gap without.", "r²SCAN+rVV10 can choose the wrong magnetic order, or give one to a crystal that really has none."], "caution": "Some of these results are doubtful; see the notes after them.", "values": {"electron_mass_mₑ": "over 50", "electron_masses_by_direction_mₑ": {"in the ab plane": "over 50", "along c": "over 50"}, "electron_density_of_states_mass_mₑ": 19, "effective_density_of_conduction_states_at_300_K_per_cm3": 2.1e+21, "distance_to_the_next_conduction_band_of_its_spin_eV": 0.1, "hole_mass_mₑ": 44, "hole_masses_by_direction_mₑ": {"in the ab plane": 34, "along c": "over 50"}, "hole_density_of_states_mass_mₑ": 19, "effective_density_of_valence_states_at_300_K_per_cm3": 2e+21, "distance_to_the_next_valence_band_of_its_spin_eV": 0.0}, "structure": {"cell": {"a": 7.094, "c": 14.093}, "sites": [["Cs", "8i", 0.1938, 0.1938, 0.3551], ["Np", "2a", 0, 0, 0], ["S", "8i", 0.2041, 0.2041, 0.108]], "relaxed_in": "r²SCAN+rVV10", "starting_structure": "a calculated one from the Alexandria database"}, "ground_state": {"method": "r²SCAN+rVV10", "program": "dft", "energy_above_hull_meV_per_atom": 72, "magnetic_order": "antiferromagnetic", "kind_of_order_is_decided_in_this_method": false}, "notes_on_the_results": {"notes": ["Electrons: 330 mₑ in the ab plane and 7700 along c, with a harmonic mean of 480. Their density-of-states mass, with all bands and valleys, is 19.3 mₑ. At the edge's own wavevector, the next band of its spin lies 0.13 eV higher. Among the states within 0.1 eV of the edge, that vertical distance falls to about 0.10 eV.", "Holes: 33.6 mₑ in the ab plane and 120 along c, with a harmonic mean of 44.1. Their density-of-states mass, with all bands and valleys, is 18.5 mₑ. At the edge's own wavevector, the next band of its spin lies 0.03 eV lower. Among the states within 0.1 eV of the edge, that vertical distance falls to zero.", "The gap of these bands, 1.48 eV, is well under HSE06's, 2.92, so their edges may be other states than the real ones, or have other shapes.", "The magnetic cell is twice as large as the crystal's primitive cell. That folds the bands, so the next band can be the same one, brought from another wavevector.", "The remaining notes are on the crystal's structure and ground state.", "The magnetic order is undecided, since the states that were compared may fill their orbitals differently.", "In its magnetic order, a distortion strains the crystal by up to 0.3% and shifts atoms by up to 0.02 Å, which is averaged out in the structure that is given."], "on_the_method": {"known_error": "We have no test on magnets or on bands as narrow as its electrons' and holes', whose masses depend strongly on the functional, and whose real carriers often hop as small polarons."}}, "run_times": {"this_property": ["r²SCAN+rVV10 single point with band energies, 5 runs (18 atoms, 64 k-points, spin-polarised): from 84 s (bands at 1 k-point) to 10 min (bands at 320 k-points) on 16 vCPUs (Intel Xeon), summing to 23 min.", "BoltzTraP2, band interpolation and Boltzmann transport (18 atoms, 24 bands, 55 irreducible k-points): 5 s on 4 vCPUs (Intel Xeon).", "Together these used 6.2 vCPU-hours."]}}